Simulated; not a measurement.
{"formula": "AgFeV2O7", "space_group": "P-1", "property": "shifts of the vibrations at Γ with pressure", "method": {"name": "harmonic modes at Γ, from force constants by displacements in r²SCAN+U, in cells with 2% less and more volume, with the shape and atoms relaxed, in the same magnetic order", "program": "The DFT code, with our own scripts for the modes and their slopes", "known_error": "We haven't tested a magnet's slopes against measurement, but in 14 insulators without moments, half of 62 measured slopes, all under 10 cm⁻¹ per GPa, were met within 0.4."}, "notes": ["A Grüneisen parameter is −d ln ν/d ln V, and a slope is that times the frequency over the bulk modulus, both at zero pressure and 0 K.", "Under 50 cm⁻¹ neither a Grüneisen parameter nor a slope counts as a value, since a small error in the forces can change them much.", "In our tests, two codes' Grüneisen parameters differed by up to 0.15 for lines above 170 cm⁻¹, and mostly by up to 0.4 for those from 90 to 150, and none under 90 was compared. For a line near 90 cm⁻¹ that pressure softens fast, they were −5.9 and −4.4.", "Polar modes are taken at their transverse frequencies.", "The cell's angles change too, so the axes' changes needn't add up to the volume's.", "The remaining notes are on the crystal's structure and ground state.", "In our tests on oxides, the gap in r²SCAN with a U missed measured ones by 0.5 eV on average, and was about as often too wide as too narrow.", "r²SCAN+U can choose the wrong magnetic order, or give one to a crystal that really has none."], "values": {"highest_mode_slope_cm-1_per_GPa": 2.2, "highest_mode_gruneisen_parameter": 0.2, "least_gruneisen_parameter_of_modes_from_50_cm-1": null, "modes": [{"frequency_cm-1": 47, "symmetry": "Au", "allowed_in": "infrared", "gruneisen_parameter": null, "slope_cm-1_per_GPa": null, "kinetic_energy_and_motion": "Ag 70%"}, {"frequency_cm-1": 48, "symmetry": "Ag", "allowed_in": "Raman", "gruneisen_parameter": null, "slope_cm-1_per_GPa": null, "kinetic_energy_and_motion": "Ag 98%"}, {"frequency_cm-1": 65, "symmetry": "Ag", "allowed_in": "Raman", "gruneisen_parameter": 2.2, "slope_cm-1_per_GPa": 1.6, "kinetic_energy_and_motion": "Ag 85%"}, {"frequency_cm-1": 74, "symmetry": "Au", "allowed_in": "infrared", "gruneisen_parameter": 1.0, "slope_cm-1_per_GPa": 0.8, "kinetic_energy_and_motion": "Ag 68%"}, {"frequency_cm-1": 74, "symmetry": "Ag", "allowed_in": "Raman", "gruneisen_parameter": null, "slope_cm-1_per_GPa": null, "kinetic_energy_and_motion": "O 60%, V 27%"}, {"frequency_cm-1": 89, "symmetry": "Ag", "allowed_in": "Raman", "gruneisen_parameter": 0.7, "slope_cm-1_per_GPa": 0.7, "kinetic_energy_and_motion": "Ag 59%, O 22%"}, {"frequency_cm-1": 95, "symmetry": "Au", "allowed_in": "infrared", "gruneisen_parameter": -0.4, "slope_cm-1_per_GPa": -0.4, "kinetic_energy_and_motion": "O 68%, V 23%; turns V₂O₇ groups"}, {"frequency_cm-1": 107, "symmetry": "Ag", "allowed_in": "Raman", "gruneisen_parameter": 1.1, "slope_cm-1_per_GPa": 1.3, "kinetic_energy_and_motion": "O 52%, V 29%"}, {"frequency_cm-1": 110, "symmetry": "Ag", "allowed_in": "Raman", "gruneisen_parameter": null, "slope_cm-1_per_GPa": null, "kinetic_energy_and_motion": "O 72%"}, {"frequency_cm-1": 123, "symmetry": "Au", "allowed_in": "infrared", "gruneisen_parameter": null, "slope_cm-1_per_GPa": null, "kinetic_energy_and_motion": "O 72%, Ag 16%"}, {"frequency_cm-1": 124, "symmetry": "Ag", "allowed_in": "Raman", "gruneisen_parameter": 0.1, "slope_cm-1_per_GPa": 0.1, "kinetic_energy_and_motion": "O 60%, V 26%"}, {"frequency_cm-1": 131, "symmetry": "Ag", "allowed_in": "Raman", "gruneisen_parameter": 0.0, "slope_cm-1_per_GPa": 0.0, "kinetic_energy_and_motion": "O 69%, Fe 16%; turns V₂O₇ groups"}, {"frequency_cm-1": 142, "symmetry": "Au", "allowed_in": "infrared", "gruneisen_parameter": 1.5, "slope_cm-1_per_GPa": 2.4, "kinetic_energy_and_motion": "O 46%, Fe 21%, V 18%"}, {"frequency_cm-1": 147, "symmetry": "Au", "allowed_in": "infrared", "gruneisen_parameter": -0.2, "slope_cm-1_per_GPa": -0.3, "kinetic_energy_and_motion": "O 64%, V 15%, Ag 15%"}, {"frequency_cm-1": 155, "symmetry": "Ag", "allowed_in": "Raman", "gruneisen_parameter": 0.2, "slope_cm-1_per_GPa": 0.3, "kinetic_energy_and_motion": "O 76%; bends V₂O₇ groups"}, {"frequency_cm-1": 162, "symmetry": "Ag", "allowed_in": "Raman", "gruneisen_parameter": 0.3, "slope_cm-1_per_GPa": 0.6, "kinetic_energy_and_motion": "O 60%, V 26%"}, {"frequency_cm-1": 172, "symmetry": "Au", "allowed_in": "infrared", "gruneisen_parameter": -0.46, "slope_cm-1_per_GPa": -0.9, "kinetic_energy_and_motion": "O 89%; bends V₂O₇ groups"}, {"frequency_cm-1": 187, "symmetry": "Ag", "allowed_in": "Raman", "gruneisen_parameter": 0.47, "slope_cm-1_per_GPa": 1.0, "kinetic_energy_and_motion": "O 49%, Fe 39%"}, {"frequency_cm-1": 197, "symmetry": "Au", "allowed_in": "infrared", "gruneisen_parameter": 0.17, "slope_cm-1_per_GPa": 0.4, "kinetic_energy_and_motion": "O 60%, V 18%"}, {"frequency_cm-1": 203, "symmetry": "Ag", "allowed_in": "Raman", "gruneisen_parameter": 0.96, "slope_cm-1_per_GPa": 2.2, "kinetic_energy_and_motion": "O 72%, Fe 17%; bends V₂O₇ groups"}, {"frequency_cm-1": 204, "symmetry": "Au", "allowed_in": "infrared", "gruneisen_parameter": 0.72, "slope_cm-1_per_GPa": 1.7, "kinetic_energy_and_motion": "O 71%, Fe 25%"}, {"frequency_cm-1": 221, "symmetry": "Ag", "allowed_in": "Raman", "gruneisen_parameter": 0.77, "slope_cm-1_per_GPa": 2.0, "kinetic_energy_and_motion": "O 45%, V 32%"}, {"frequency_cm-1": 222, "symmetry": "Au", "allowed_in": "infrared", "gruneisen_parameter": 0.96, "slope_cm-1_per_GPa": 2.5, "kinetic_energy_and_motion": "O 65%, Fe 24%"}, {"frequency_cm-1": 238, "symmetry": "Au", "allowed_in": "infrared", "gruneisen_parameter": 1.18, "slope_cm-1_per_GPa": 3.2, "kinetic_energy_and_motion": "O 53%, Fe 42%"}, {"frequency_cm-1": 242, "symmetry": "Ag", "allowed_in": "Raman", "gruneisen_parameter": 1.5, "slope_cm-1_per_GPa": 4.2, "kinetic_energy_and_motion": "Fe 48%, O 46%"}, {"frequency_cm-1": 253, "symmetry": "Au", "allowed_in": "infrared", "gruneisen_parameter": 1.23, "slope_cm-1_per_GPa": 3.6, "kinetic_energy_and_motion": "O 58%, Fe 26%"}, {"frequency_cm-1": 269, "symmetry": "Ag", "allowed_in": "Raman", "gruneisen_parameter": 1.18, "slope_cm-1_per_GPa": 3.7, "kinetic_energy_and_motion": "O 70%, V 18%; bends V₂O₇ groups"}, {"frequency_cm-1": 284, "symmetry": "Au", "allowed_in": "infrared", "gruneisen_parameter": -0.28, "slope_cm-1_per_GPa": -0.9, "kinetic_energy_and_motion": "O 75%, V 18%; bends V₂O₇ groups"}, {"frequency_cm-1": 294, "symmetry": "Ag", "allowed_in": "Raman", "gruneisen_parameter": 0.29, "slope_cm-1_per_GPa": 1.0, "kinetic_energy_and_motion": "O 66%, V 19%; bends V₂O₇ groups"}, {"frequency_cm-1": 301, "symmetry": "Ag", "allowed_in": "Raman", "gruneisen_parameter": -0.17, "slope_cm-1_per_GPa": -0.6, "kinetic_energy_and_motion": "O 81%, V 16%; bends V₂O₇ groups"}, {"frequency_cm-1": 306, "symmetry": "Ag", "allowed_in": "Raman", "gruneisen_parameter": 0.81, "slope_cm-1_per_GPa": 2.9, "kinetic_energy_and_motion": "O 52%, Fe 32%, V 16%; bends V₂O₇ groups"}, {"frequency_cm-1": 308, "symmetry": "Au", "allowed_in": "infrared", "gruneisen_parameter": 1.24, "slope_cm-1_per_GPa": 4.4, "kinetic_energy_and_motion": "O 65%, Fe 20%, V 16%; bends V₂O₇ groups"}, {"frequency_cm-1": 311, "symmetry": "Au", "allowed_in": "infrared", "gruneisen_parameter": 0.59, "slope_cm-1_per_GPa": 2.1, "kinetic_energy_and_motion": "O 64%, Fe 19%, V 16%; bends V₂O₇ groups"}, {"frequency_cm-1": 319, "symmetry": "Ag", "allowed_in": "Raman", "gruneisen_parameter": 0.4, "slope_cm-1_per_GPa": 1.4, "kinetic_energy_and_motion": "O 72%; bends V₂O₇ groups"}, {"frequency_cm-1": 320, "symmetry": "Au", "allowed_in": "infrared", "gruneisen_parameter": 0.15, "slope_cm-1_per_GPa": 0.5, "kinetic_energy_and_motion": "O 77%, V 19%; bends V₂O₇ groups"}, {"frequency_cm-1": 332, "symmetry": "Au", "allowed_in": "infrared", "gruneisen_parameter": 0.31, "slope_cm-1_per_GPa": 1.2, "kinetic_energy_and_motion": "O 81%, V 17%; bends V₂O₇ groups"}, {"frequency_cm-1": 337, "symmetry": "Au", "allowed_in": "infrared", "gruneisen_parameter": 0.3, "slope_cm-1_per_GPa": 1.2, "kinetic_energy_and_motion": "O 90%; bends V₂O₇ groups"}, {"frequency_cm-1": 343, "symmetry": "Ag", "allowed_in": "Raman", "gruneisen_parameter": 0.53, "slope_cm-1_per_GPa": 2.1, "kinetic_energy_and_motion": "O 84%; bends V₂O₇ groups"}, {"frequency_cm-1": 354, "symmetry": "Ag", "allowed_in": "Raman", "gruneisen_parameter": 0.82, "slope_cm-1_per_GPa": 3.4, "kinetic_energy_and_motion": "O 84%; bends V₂O₇ groups"}, {"frequency_cm-1": 354, "symmetry": "Au", "allowed_in": "infrared", "gruneisen_parameter": 0.77, "slope_cm-1_per_GPa": 3.1, "kinetic_energy_and_motion": "O 80%; bends V₂O₇ groups"}, {"frequency_cm-1": 374, "symmetry": "Ag", "allowed_in": "Raman", "gruneisen_parameter": 0.14, "slope_cm-1_per_GPa": 0.6, "kinetic_energy_and_motion": "O 75%, V 22%; bends V₂O₇ groups"}, {"frequency_cm-1": 380, "symmetry": "Au", "allowed_in": "infrared", "gruneisen_parameter": 1.23, "slope_cm-1_per_GPa": 5.4, "kinetic_energy_and_motion": "O 76%, V 16%; bends V₂O₇ groups"}, {"frequency_cm-1": 389, "symmetry": "Ag", "allowed_in": "Raman", "gruneisen_parameter": 1.35, "slope_cm-1_per_GPa": 6.0, "kinetic_energy_and_motion": "O 79%; bends V₂O₇ groups"}, {"frequency_cm-1": 398, "symmetry": "Ag", "allowed_in": "Raman", "gruneisen_parameter": 1.4, "slope_cm-1_per_GPa": 6.4, "kinetic_energy_and_motion": "O 93%; bends V₂O₇ groups"}, {"frequency_cm-1": 414, "symmetry": "Ag", "allowed_in": "Raman", "gruneisen_parameter": 1.34, "slope_cm-1_per_GPa": 6.4, "kinetic_energy_and_motion": "O 85%; bends V₂O₇ groups"}, {"frequency_cm-1": 414, "symmetry": "Au", "allowed_in": "infrared", "gruneisen_parameter": 1.23, "slope_cm-1_per_GPa": 5.9, "kinetic_energy_and_motion": "O 87%; bends V₂O₇ groups"}, {"frequency_cm-1": 428, "symmetry": "Au", "allowed_in": "infrared", "gruneisen_parameter": 1.11, "slope_cm-1_per_GPa": 5.5, "kinetic_energy_and_motion": "O 73%, V 26%; bends V₂O₇ groups"}, {"frequency_cm-1": 483, "symmetry": "Au", "allowed_in": "infrared", "gruneisen_parameter": 0.36, "slope_cm-1_per_GPa": 2.0, "kinetic_energy_and_motion": "V 65%, O 35%; stretches V–O symmetrically"}, {"frequency_cm-1": 488, "symmetry": "Ag", "allowed_in": "Raman", "gruneisen_parameter": 0.22, "slope_cm-1_per_GPa": 1.2, "kinetic_energy_and_motion": "V 65%, O 34%; stretches V–O symmetrically"}, {"frequency_cm-1": 661, "symmetry": "Au", "allowed_in": "infrared", "gruneisen_parameter": 1.02, "slope_cm-1_per_GPa": 7.7, "kinetic_energy_and_motion": "O 67%, V 32%; stretches V–O"}, {"frequency_cm-1": 694, "symmetry": "Ag", "allowed_in": "Raman", "gruneisen_parameter": 0.96, "slope_cm-1_per_GPa": 7.7, "kinetic_energy_and_motion": "O 73%, V 26%; stretches V–O"}, {"frequency_cm-1": 741, "symmetry": "Au", "allowed_in": "infrared", "gruneisen_parameter": 0.76, "slope_cm-1_per_GPa": 6.5, "kinetic_energy_and_motion": "O 67%, V 32%; stretches V–O antisymmetrically"}, {"frequency_cm-1": 751, "symmetry": "Ag", "allowed_in": "Raman", "gruneisen_parameter": 0.75, "slope_cm-1_per_GPa": 6.5, "kinetic_energy_and_motion": "O 70%, V 30%; stretches V–O antisymmetrically"}, {"frequency_cm-1": 761, "symmetry": "Ag", "allowed_in": "Raman", "gruneisen_parameter": 0.61, "slope_cm-1_per_GPa": 5.3, "kinetic_energy_and_motion": "O 67%, V 33%; stretches V–O antisymmetrically"}, {"frequency_cm-1": 764, "symmetry": "Au", "allowed_in": "infrared", "gruneisen_parameter": 0.69, "slope_cm-1_per_GPa": 6.0, "kinetic_energy_and_motion": "O 71%, V 29%; stretches V–O antisymmetrically"}, {"frequency_cm-1": 832, "symmetry": "Ag", "allowed_in": "Raman", "gruneisen_parameter": 0.58, "slope_cm-1_per_GPa": 5.5, "kinetic_energy_and_motion": "O 70%, V 30%; stretches V–O antisymmetrically"}, {"frequency_cm-1": 859, "symmetry": "Au", "allowed_in": "infrared", "gruneisen_parameter": 0.55, "slope_cm-1_per_GPa": 5.4, "kinetic_energy_and_motion": "O 77%, V 23%; stretches V–O antisymmetrically"}, {"frequency_cm-1": 894, "symmetry": "Ag", "allowed_in": "Raman", "gruneisen_parameter": 0.56, "slope_cm-1_per_GPa": 5.7, "kinetic_energy_and_motion": "O 84%, V 15%; stretches V–O antisymmetrically"}, {"frequency_cm-1": 903, "symmetry": "Au", "allowed_in": "infrared", "gruneisen_parameter": 0.32, "slope_cm-1_per_GPa": 3.4, "kinetic_energy_and_motion": "O 85%; stretches V–O"}, {"frequency_cm-1": 949, "symmetry": "Ag", "allowed_in": "Raman", "gruneisen_parameter": 0.28, "slope_cm-1_per_GPa": 3.0, "kinetic_energy_and_motion": "O 87%; stretches V–O"}, {"frequency_cm-1": 954, "symmetry": "Au", "allowed_in": "infrared", "gruneisen_parameter": 0.39, "slope_cm-1_per_GPa": 4.3, "kinetic_energy_and_motion": "O 87%; stretches V–O"}, {"frequency_cm-1": 967, "symmetry": "Ag", "allowed_in": "Raman", "gruneisen_parameter": 0.24, "slope_cm-1_per_GPa": 2.7, "kinetic_energy_and_motion": "O 83%, V 16%; stretches V–O"}, {"frequency_cm-1": 970, "symmetry": "Au", "allowed_in": "infrared", "gruneisen_parameter": 0.2, "slope_cm-1_per_GPa": 2.2, "kinetic_energy_and_motion": "O 80%, V 20%; stretches V–O"}], "bulk_modulus_GPa": 87, "percent_change_of_axes_for_1_percent_of_volume": {"a": 0.24, "b": 0.52, "c": 0.34}}, "structure": {"cell": {"a": 5.617, "b": 7.456, "c": 7.65, "alpha": 64.89, "beta": 89.55, "gamma": 78.83}, "sites": [["Ag", "2i", 0.1682, 0.3363, 0.4601], ["Fe", "2i", 0.1756, 0.3182, 0.9756], ["V", "2i", 0.2975, 0.7817, 0.2467], ["V", "2i", 0.3053, 0.7767, 0.7127], ["O", "2i", 0.08, 0.6544, 0.2271], ["O", "2i", 0.1018, 0.635, 0.8605], ["O", "2i", 0.2087, 0.0156, 0.6609], ["O", "2i", 0.2238, 0.0241, 0.0899], ["O", "2i", 0.3215, 0.7516, 0.4894], ["O", "2i", 0.4114, 0.3013, 0.1749], ["O", "2i", 0.4287, 0.329, 0.794]], "relaxed_in": "r²SCAN+U (U = 2.5 eV on Fe and 1 eV on V)", "starting_structure": "a measured one from the Crystallography Open Database"}, "ground_state": {"method": "r²SCAN+U", "program": "dft", "energy_above_hull_meV_per_atom": 0, "magnetic_order": "antiferromagnetic"}, "notes_on_the_results": {"notes": ["The lines at 74, 110 and 123 cm⁻¹ move too unevenly on the two sides to have a single slope. Squeezing and stretching give Grüneisen parameters of 3.38 and −0.15 at 74 cm⁻¹; 2.32 and 0.10 at 110 cm⁻¹; 2.38 and 0.83 at 123 cm⁻¹. Any other figure for such a line is the mean of the two sides', and counts as no value.", "A separate calculation of its harmonic spectrum, by frozen waves, found no imaginary mode at its own wavevectors."]}, "run_times": {"this_property": ["r²SCAN+U relaxation in a fixed cell, 11 runs (44 atoms, 72 k-points, spin-polarised): from 2.7 min (4 steps) to 6.2 min (6 steps) on 16 vCPUs, summing to 43 min.", "r²SCAN+U finite-difference Γ-point phonons with their ground state, 3 runs (44 atoms, 30 k-points, spin-polarised): 95 min to 2.1 h each on 16 vCPUs (Intel Xeon), summing to 5.5 h.", "Together these used 100 vCPU-hours."]}}